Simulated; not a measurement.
{"material": "amorphous Si₇₅Mg₂₅ oxide", "nominal_atomic_percent": {"Mg": 9.09, "O": 63.64, "Si": 27.27}, "how_its_cells_were_made": "The learned potential PET-MAD-S 1.6 cooled 6 melts of about 99 atoms (starting temperature 3600 to 4400 K) at 79 to 96 K/ps, with its pressure corrected to DFT's, to 45% of their starting temperature, and then to 300 K in a few ps. VASP, in r²SCAN+rVV10 without spin, then relaxed each glass's atoms and volume at 0 K. Springs kept the hot anions from pairing. So fast a quench leaves more disorder than a real glass has, and the composition may really crystallise or unmix.", "cell": "Number 4 of 6. One cell's values scatter about the glass's.", "atoms_in_the_cell": {"Mg": 9, "O": 63, "Si": 27}, "structure": {"method": "A learned potential's quench, last relaxed in r²SCAN+rVV10 by our DFT code.", "cubic_cell_side_angstrom": 11.099, "positions_angstrom": {"Mg": [[7.4, 2.0, 2.7], [1.72, 6.93, 2.81], [10.2, 10.53, 9.26], [10.26, 2.16, 7.6], [9.41, 0.06, 3.24], [3.54, 9.62, 1.77], [0.38, 9.11, 1.38], [5.53, 0.11, 0.22], [10.93, 4.68, 5.63]], "O": [[2.29, 7.58, 10.06], [9.25, 1.67, 1.99], [0.5, 9.61, 10.25], [0.09, 1.33, 0.16], [8.96, 8.85, 10.48], [8.0, 5.87, 6.21], [4.46, 1.97, 10.65], [3.22, 8.12, 6.06], [2.78, 3.39, 9.19], [6.53, 8.56, 9.72], [4.39, 9.34, 11.01], [6.5, 0.58, 7.08], [1.63, 5.44, 7.91], [5.5, 6.52, 2.06], [0.84, 7.21, 1.08], [4.29, 4.09, 4.91], [3.89, 2.11, 3.25], [1.7, 3.77, 5.39], [8.35, 1.8, 8.46], [7.45, 0.1, 3.35], [8.28, 10.06, 8.36], [6.54, 3.36, 9.87], [2.68, 6.16, 4.44], [9.72, 9.84, 1.75], [5.04, 10.75, 2.15], [1.25, 5.13, 10.45], [6.42, 2.87, 4.01], [4.32, 10.31, 6.73], [0.29, 7.77, 8.44], [10.64, 0.24, 7.59], [1.39, 0.92, 5.96], [4.63, 1.58, 5.6], [9.87, 5.39, 4.3], [6.44, 0.32, 9.69], [7.16, 10.01, 1.03], [0.65, 6.86, 5.9], [4.1, 1.39, 8.13], [9.06, 2.91, 10.68], [6.44, 8.74, 3.2], [10.25, 5.63, 7.41], [3.24, 8.29, 3.25], [4.44, 8.22, 8.43], [0.41, 9.37, 6.0], [2.25, 9.47, 8.18], [0.18, 3.31, 8.71], [9.42, 7.85, 5.14], [8.34, 4.48, 8.53], [0.46, 8.22, 3.55], [10.61, 2.78, 5.78], [2.27, 2.1, 1.18], [5.04, 4.33, 0.68], [2.4, 4.18, 2.93], [10.24, 0.21, 4.88], [3.09, 6.11, 1.06], [5.0, 6.71, 10.55], [6.45, 1.98, 1.04], [9.04, 0.25, 10.79], [1.82, 10.57, 1.3], [8.42, 7.24, 8.44], [5.16, 7.04, 4.64], [7.56, 6.47, 3.69], [2.3, 0.84, 10.03], [1.18, 1.99, 3.57]], "Si": [[11.03, 8.14, 5.05], [8.73, 6.37, 4.79], [8.65, 5.83, 7.68], [7.99, 8.62, 9.17], [7.34, 0.39, 8.43], [1.4, 4.24, 9.06], [0.08, 10.96, 6.1], [0.52, 6.52, 7.48], [1.37, 8.68, 9.29], [2.45, 2.54, 2.7], [4.7, 5.9, 0.8], [4.89, 0.71, 6.9], [8.69, 9.97, 0.54], [4.94, 2.64, 4.42], [2.83, 4.55, 4.47], [6.49, 10.21, 2.57], [3.58, 9.04, 7.35], [8.06, 3.16, 9.42], [3.37, 1.91, 9.45], [3.63, 7.54, 4.62], [0.9, 2.24, 5.15], [5.66, 2.95, 0.08], [4.97, 8.25, 9.98], [1.61, 0.82, 0.41], [9.63, 1.64, 0.45], [1.82, 6.46, 0.05], [6.17, 7.17, 3.38]]}}, "density": {"method": "The volume that VASP's r²SCAN+rVV10 gave after the learned potential's quench.", "known_error": "It was 4% from the measured density (root mean square) in 45 oxide glasses and dense films.", "g_per_cm3": 2.41}, "thermal_conductivity": {"method": "Calculated by the harmonic theory of Allen and Feldman, in r²SCAN+rVV10 without spin, by our plane-wave PAW DFT code. That relaxed the cell's atoms again at its volume, to 0.003 eV/Å, and found its force constants by perturbation theory, at 500 eV and Γ. They were interpolated to 4×4×4 wavevectors, with the long-ranged forces of the Born charges. A mode's diffusivity sums its couplings to the others by the heat flux, and we gave that sum's delta function a Gaussian's standard deviation of 1.5 meV, which is four spacings of the lower half of the modes. The modes have Bose–Einstein statistics, and the structure is frozen at every temperature. Anharmonicity, the long free paths of sound waves, any electrons' heat and a film's interfaces are left out.", "known_error": "It usually reads low, and it failed its check on films. For about 55 bulk oxide glasses at room temperature, it gave a median 0.8 of the measured value, and 0.65 to 1.1 for eight in ten. About a quarter of those were measured as diffusivities, which we multiplied by our own heat capacities. For 19 oxide and nitride films the median was 0.8 too, but that range was 0.5 to 1.6, and it predicted the changes between one laboratory's films no better than assuming none. In–Zn and In–Ga–Zn oxides read 0.45 to 0.75, and no oxide of Hf or Zr could be checked. Other temperatures are nearly unchecked, and the cold values can be much lower still, as Si₃N₄'s was at 100 K.", "cautions": ["Some of these results are doubtful; see the notes after them."], "at_300_k_w_per_m_k": 0.929, "along_x_y_and_z_at_300_k_w_per_m_k": [0.883, 1.01, 0.897], "by_temperature_w_per_m_k": {"100 K": 0.45, "150 K": 0.636, "200 K": 0.766, "250 K": 0.86, "300 K": 0.929, "400 K": 1.02, "500 K": 1.08, "600 K": 1.12}, "notes_on_the_results": {"cautions": ["In this cell, some interpolated modes away from Γ are imaginary, and are left out."]}}, "dielectric_response": {"method": "Perturbation theory in r²SCAN+rVV10 by our DFT code, on a shifted 2×2×2 mesh, with the ions' part from the harmonic modes at Γ. One soft mode can dominate that part in a cell.", "known_error": "These weren't themselves checked against measurements. In 356 oxide cells both constants were a median 2% above those of a method in VASP, whose static constant erred by about 25% against measured oxides. That one was 1.6 to 1.8 times too high for five of nine films with much La or Zr, and only 0.4 to 0.6 of the four highest measured constants, those of Nb₂O₅, SrTa₂O₆, LaLuO₃ and a bismuth borate.", "electronic_dielectric_constant": 2.29, "static_dielectric_constant": 6.21, "mean_born_charges_e": {"Mg": 1.96, "O": -1.64, "Si": 3.17}}, "run_times": ["r²SCAN+rVV10 relaxation, perturbation theory with a field and Allen–Feldman sums in our DFT code (99 atoms): 369 s on 16 vCPUs (AMD EPYC)."]}